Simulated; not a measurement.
{"material": "amorphous Co₈₇Zr₁₃", "nominal_atomic_percent": {"Co": 87.0, "Zr": 13.0}, "how_its_cells_were_made": "The learned potential PET-OMat-S 1.0 cooled 4 melts of about 100 atoms (starting temperature 1700 to 1900 K) at 13 to 15 K/ps, with its pressure corrected to DFT's, to 45% of their starting temperature, and then to 300 K in a few ps. VASP, in r²SCAN at one k-point, with collinear spin from a ferromagnetic start, then relaxed each glass's atoms and volume at 0 K. So fast a quench leaves more disorder than a real glass has, and the composition may really crystallise or unmix.", "cell": "Number 3 of 4. One cell's values scatter about the glass's.", "atoms_in_the_cell": {"Co": 86, "Zr": 13}, "structure": {"method": "A learned potential's quench, relaxed in r²SCAN by VASP.", "cubic_cell_side_angstrom": 10.695, "positions_angstrom": {"Co": [[4.39, 3.71, 7.14], [8.38, 7.56, 0.45], [7.37, 1.07, 6.72], [7.3, 0.77, 3.22], [9.03, 0.07, 7.92], [2.97, 7.01, 4.36], [8.67, 9.35, 6.08], [8.09, 3.05, 5.19], [1.49, 5.1, 4.86], [7.62, 5.94, 6.39], [1.09, 6.91, 6.05], [9.72, 0.53, 2.66], [1.95, 5.74, 2.32], [6.86, 3.48, 3.21], [8.88, 8.61, 8.91], [5.48, 5.9, 7.41], [4.46, 10.66, 9.29], [1.63, 5.02, 10.42], [9.62, 7.33, 5.01], [1.29, 2.49, 10.5], [2.5, 2.84, 5.49], [9.91, 5.12, 6.02], [9.43, 2.9, 3.07], [2.67, 3.3, 1.49], [7.54, 2.07, 1.4], [5.68, 1.8, 10.45], [0.27, 4.11, 1.36], [5.15, 2.09, 2.23], [5.99, 10.69, 1.02], [10.35, 5.3, 3.39], [1.32, 3.47, 3.39], [10.24, 3.89, 9.69], [3.06, 1.71, 3.39], [2.08, 0.83, 9.13], [3.63, 7.59, 6.75], [1.44, 10.22, 2.94], [6.48, 8.91, 10.14], [5.23, 6.77, 4.92], [3.93, 5.07, 0.85], [1.84, 8.46, 1.47], [3.41, 9.09, 3.12], [6.14, 4.39, 9.23], [3.39, 5.41, 6.13], [10.43, 1.49, 9.17], [8.75, 7.11, 2.71], [4.95, 0.05, 3.36], [4.57, 9.06, 5.15], [6.82, 10.69, 8.83], [5.06, 10.55, 6.95], [0.35, 9.91, 8.88], [4.23, 8.23, 8.9], [0.78, 1.28, 4.24], [6.89, 3.63, 7.08], [4.34, 8.86, 0.64], [7.59, 6.52, 8.96], [8.77, 4.74, 8.13], [0.09, 8.9, 6.84], [9.94, 6.21, 9.74], [6.68, 10.15, 5.07], [3.14, 0.31, 5.24], [8.51, 9.42, 3.67], [6.34, 5.85, 2.79], [5.97, 4.64, 5.21], [8.2, 5.22, 4.16], [0.81, 7.55, 3.57], [7.31, 7.61, 4.75], [9.42, 2.62, 7.2], [9.1, 0.9, 5.07], [0.92, 1.73, 1.97], [0.04, 6.59, 1.28], [10.2, 8.9, 2.08], [3.59, 5.64, 8.79], [10.56, 3.14, 5.2], [10.69, 8.38, 10.53], [5.87, 3.86, 0.9], [2.36, 9.29, 9.99], [2.01, 8.98, 5.3], [2.85, 6.98, 0.11], [9.55, 6.95, 7.43], [9.72, 2.13, 0.69], [10.59, 9.66, 4.57], [4.07, 7.01, 2.28], [2.75, 9.69, 7.51], [0.62, 10.66, 0.51], [5.57, 1.91, 8.07], [3.37, 1.53, 7.34]], "Zr": [[4.05, 4.43, 3.52], [5.66, 6.59, 10.6], [1.5, 7.24, 8.55], [6.31, 8.57, 2.53], [6.53, 8.37, 7.34], [3.68, 3.14, 9.67], [3.26, 0.52, 0.98], [0.78, 0.8, 6.72], [8.38, 4.81, 1.06], [1.27, 3.98, 7.62], [5.35, 1.99, 5.18], [7.93, 2.43, 9.36], [8.63, 10.32, 0.35]]}}, "density": {"method": "The volume that VASP's r²SCAN gave after the learned potential's quench.", "known_error": "Against 31 measured amorphous metals it was 3% high on average, and its root-mean-square error in a change was 9%.", "g_per_cm3": 8.49}}